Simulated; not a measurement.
{"formula": "La6TaO12", "space_group": "R-3", "property": "surface energy and work function", "of": {"face": "(2 1 -3 4)", "termination": "2 O, with La6TaO8 at 0.34 Å beneath it as cut"}, "method": {"name": "r²SCAN on a slab", "program": "dft", "known_error": "In our r²SCAN tests on four faces of Fe and Ni, work functions were 0.25 to 1.0 eV too low, and Fe's mean surface energy matched measurement; other magnets' are untested."}, "notes": ["The slab was started in the crystal's magnetic order, and no other was tried at the face.", "The surface stress is rough: in our test on one face of a metal, it went from 0.8 to 1.9 N/m with the mesh and the thickness.", "The cut breaks 14.4 La–O (2.34 to 2.67 Å) and 1.3 Ta–O (2.02 Å) bonds per nm², for the two new faces together.", "The slab is bare and stoichiometric. A learned potential (PET-OMat) chose its cut and starting positions, from which r²SCAN relaxed it. A reconstruction may have been missed, and no other thickness was tried.", "The values leave out spin–orbit coupling.", "The remaining notes are on the crystal's structure and ground state.", "Without a U, r²SCAN can turn an insulating oxide or halide with moments into a metal.", "r²SCAN can give a metal moments that are too large, or that the real one lacks, and can choose the wrong order."], "caution": "Some of these results are doubtful; see the notes after them.", "structure": {"cell": {"a": 10.33, "c": 9.916}, "sites": [["La", "18f", 0.0526, 0.2602, 0.6536], ["Ta", "3a", 0, 0, 0], ["O", "18f", 0.0391, 0.2275, 0.404], ["O", "18f", 0.0407, 0.1833, 0.8934]], "relaxed_in": "r²SCAN", "starting_structure": "a calculated one from the Alexandria database", "slab": {"atoms": 114, "thickness_A": 12.0, "surface_cell": {"a": 6.82, "b": 22.5, "gamma": 95.1}}}, "values": {"surface_energy_J_per_m2": 0.84, "work_function_eV": null, "tensile_surface_stress_averaged_over_directions_N_per_m": 0.6, "outer_atoms_move_out_from_slab_middle_A": {"O": -0.19}}, "ground_state": {"method": "r²SCAN", "program": "dft", "energy_above_hull_meV_per_atom": 50, "magnetic_order": "ferromagnetic"}, "notes_on_the_results": {"notes": ["The crystal has next to no gap, but the slab has one of 0.23 eV, and its Fermi level is taken at the middle of that. So its levels are unreliable, and aren't given as values.", "The remaining notes are on the crystal's structure and ground state.", "The ground state's Fermi level lies less than 0.1 eV below a gap of about 4.3 eV, with 1 hole between them for every 19 atoms."]}, "run_times": {"this_property": ["The learned potential PET-OMat, first guess at the structure, which DFT may not use (19 atoms): 13 s on 4 vCPUs (AMD EPYC).", "The learned potential PET-OMat, screening and relaxations of candidate slabs, 5 runs: from 9 s (at most 96 atoms) to 3.7 min (at most 96 atoms, 13 faces) on 16 vCPUs (Intel Xeon), summing to 9.4 min.", "r²SCAN relaxation in a fixed cell, 3 runs (spin-polarised, cell with vacuum): from 3.0 min (38 atoms, 36 k-points, 9 steps) to 16 min (114 atoms, 12 k-points, 9 steps) on 16 vCPUs (AMD EPYC), summing to 27 min.", "r²SCAN single point, 5 runs (spin-polarised): from 2.0 min (38 atoms, 64 k-points, cell with vacuum) to 10 min (114 atoms, 24 k-points, cell with vacuum) on 16 vCPUs (AMD EPYC), summing to 21 min.", "r²SCAN single point (19 atoms, 672 k-points, spin-polarised): 7 s on one H100 GPU.", "r²SCAN single point with band energies, 3 runs (spin-polarised, cell with vacuum): from 2.6 min (38 atoms, 64 k-points, bands at 20 k-points) to 9.6 min (114 atoms, 24 k-points, bands at 11 k-points) on 16 vCPUs (AMD EPYC), summing to 20 min.", "Together these used 21 vCPU-hours and 7 s of an H100.", "These runs were for 3 cuts of its faces together."]}}